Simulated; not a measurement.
{"formula": "Sc2AuGa", "space_group": "P4/mmm", "property": "electron–phonon coupling and superconductivity", "method": {"name": "An attempt at harmonic phonons and their coupling to the electrons by linear response in PBEsol, with spin–orbit coupling", "program": "dft", "known_error": "In our tests on 11 heavy superconductors it gave 0.4 to 3.4 times the measured transition temperatures, and typically 0.8 times."}, "notes": ["The second relaxation has no spin–orbit coupling.", "It's in PBEsol since we don't run r²SCAN's linear response with spin–orbit coupling."], "values": {"electron_phonon_coupling_lambda": null, "superconducting_temperature_K": null}, "structure": {"cell": {"a": 3.329, "c": 6.907}, "sites": [["Sc", "2g", 0, 0, 0.2499], ["Au", "1c", 0.5, 0.5, 0], ["Ga", "1d", 0.5, 0.5, 0.5]], "relaxed_in": "r²SCAN", "starting_structure": "a calculated one from the Alexandria database"}, "ground_state": {"method": "r²SCAN", "program": "dft", "energy_above_hull_meV_per_atom": 23, "magnetic_order": "none"}, "notes_on_the_results": {"notes": ["No value is given. In PBEsol it has an imaginary harmonic phonon, of 3.9i meV at q = (0.25, 0, 0.5) in the reciprocal axes of the cell that is given. The crystal may distort, or be held by its atoms' own motion, or the functional may be wrong. A mode this small can also come from too few k-points. In that phonon, Au has 45% of the atoms' mean square displacement, Sc 34% and Ga 21%. That displacement is 62% along c and 38% in the plane of a and b. Of the mean square motion between Au and its nearest neighbours (Sc), 7% is along the bonds and the rest across them. For the linear response, the crystal was first relaxed again in PBEsol, where its volume is 2.6% smaller."]}, "run_times": {"this_property": ["PBEsol single point (4 atoms, 128 k-points): 5 s on 4 vCPUs (Intel Xeon).", "PBEsol relaxation, 2 runs (4 atoms): 9 s (486 k-points, 5 steps) and 33 s (2,744 k-points, 6 steps) on 4 vCPUs (Intel Xeon).", "PBEsol+SOC DFPT electron–phonon coupling with its ground state, Boltzmann resistivity and Eliashberg equations, stopped early after an imaginary phonon (4 atoms, 432 k-points, 16-point q-mesh): 2.1 min on 60 vCPUs (Intel Xeon).", "Together these used 2.1 vCPU-hours."]}}